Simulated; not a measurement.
{"material": "amorphous SiO₂/largely crystalline HfO₂ with an oxide layer of 75% V and 25% La", "family": "dipole layers between amorphous silica and largely crystalline hafnia", "design": {"dopant": "La", "codopant": "V", "share": 75}, "added_cations_1e14_per_cm2": {"La": 1.81, "V": 5.44}, "method": "Learned potentials made this structure. NEP89 quenched the two films, and PET-MAD relaxed them, and then, with every mass set to 25 u, melted the middle of the stack at 5000 K, held it at 3200 K for 4.5 ps, cooled it to 1400 K in 9 ps and then to 100 K, and relaxed it. r²SCAN at 500 eV (PAW, Γ point, dipole correction) then relaxed it for up to 12 steps, towards 0.12 eV/Å. Atoms tagged 0 stayed where the potentials put them, and those tagged 2 moved as one body. The undoped stacks' and crystalline oxides' values were calculated beforehand in the DFT code, with the same PAW files. A threshold shift is the vacuum step of a blank, which is the same stack with a layer of HfO₂, less this stack's.", "check_against_measurements": "This method missed its check: for six elements, differences between mean shifts were 0.32 V off, where 0.25 was allowed and predicting no change gives 0.44. That supports a large change's direction, and not its size. The other quantities are unchecked. No measured shift was compared for V.", "limits": "There is no silicon channel, gate metal or fixed charge, and the layer was put at the interface by hand. The potentials have no explicit long-range electrostatics. PET-MAD's energies favour large dipoles more than r²SCAN's do, so it probably exaggerates differences between layers. The slab's free faces can set its gap. The melt's height is fixed by an assumed volume for each oxide, which the added thickness mostly repeats.", "note": "This is one small glass. Its step scatters from glass to glass by 0.6 to 1.2 V, depending on the layer, so only the mean of many is a prediction. A state's shares are as the DFT code divides it among the atoms, and another division would give other shares.", "zero_of_the_shifts": "The blank only adds HfO₂ to HfO₂, which should shift nothing, yet its vacuum step lies 0.26 ± 0.05 V from that of the stack with no layer, for an unknown cause. So the zero of these shifts is unsure by about that much, and those from the blank were mostly more negative than the measured ones.", "threshold_shift_of_all_cells_V": {"mean": -0.343, "standard_error": 0.073, "cells": 127, "mean_from_the_stack_with_no_layer": -0.077}, "r2SCAN": {"vacuum_step_hafnia_less_silica_eV": -2.195, "slab_gap_eV": 1.374, "highest_filled_state_shares": {"O": 0.95, "Si": 0.04, "Hf": 0.0, "V": 0.01, "La": 0.01}, "lowest_empty_state_shares": {"O": 0.23, "Si": 0.0, "Hf": 0.02, "V": 0.74, "La": 0.0}, "threshold_shift_V": 0.551, "largest_force_left_eV_per_angstrom": 0.297, "dopants": {"La": {"effective_coordination_number": 4.69, "oxygen_bond_angstrom": 2.399, "share_of_its_oxygens_on_Si": 0.33, "share_of_its_oxygens_on_Hf": 0.33}, "V": {"effective_coordination_number": 3.88, "oxygen_bond_angstrom": 1.727, "share_of_its_oxygens_on_Si": 0.17, "share_of_its_oxygens_on_Hf": 0.43}}, "Si_O_Si_bridges": 44, "oxygens_on_one_Si": 8, "O_O_bonds": 0}, "structure_from_the_learned_potentials": {"cell_angstrom": [10.5, 10.5, 30.0], "elements": "O Si Si O O Si Si O O Si O O Si O O O O O Si O O O O O O O O O Si O O Si O O O Si Si O O O Si O O O Si O O Si O O Si Si Si O Si O O O O Si O O Si Si Si O Si Si O O O O O O Hf O Hf Hf O O O O Hf Hf O Hf O O O O O O Hf Hf O O Hf Hf O O Hf O O Hf Hf O O O O Hf Hf O O Hf O O Hf O O O O O Hf O O Hf O Hf O Hf O O O O Hf O O O Hf O O O O Hf O O O O O O V V O O V O V O V O La La O O V O O O O O", "tags": "01110100000101101000111101010101000000001111011110100011100101011101100111221122212122111222121122112212222111121121112212121211122222121122112111111111111111111111111111", "positions_angstrom": [[0.079, 10.281, 7.81], [9.914, 2.487, 10.454], [7.51, 5.882, 10.556], [0.635, 3.47, 9.924], [1.404, 2.57, 7.606], [7.058, 3.406, 9.22], [5.028, 10.358, 7.174], [2.867, 2.865, 5.496], [10.083, 4.404, 7.83], [9.795, 4.608, 6.218], [2.537, 8.238, 8.579], [8.448, 2.915, 9.934], [1.362, 2.436, 5.985], [10.076, 2.293, 12.065], [2.502, 9.331, 14.459], [9.0, 10.304, 5.651], [8.822, 6.791, 10.24], [5.268, 10.115, 8.754], [1.043, 3.939, 8.406], [8.203, 4.44, 5.867], [8.532, 9.331, 9.516], [6.238, 6.89, 10.735], [0.77, 10.366, 12.826], [0.309, 8.591, 10.276], [4.459, 1.349, 6.871], [1.504, 7.652, 12.668], [0.972, 0.906, 5.594], [4.297, 8.502, 10.486], [0.024, 10.211, 6.173], [3.566, 3.14, 11.595], [4.045, 9.175, 6.642], [4.955, 2.285, 11.319], [6.815, 3.069, 7.65], [0.403, 8.743, 5.652], [2.076, 5.134, 8.011], [9.358, 0.05, 8.862], [3.682, 5.298, 8.233], [0.218, 3.483, 5.458], [10.279, 6.094, 5.769], [7.656, 1.917, 5.532], [4.64, 6.92, 10.688], [6.383, 9.745, 11.447], [8.81, 8.633, 12.103], [1.78, 2.336, 13.437], [0.621, 7.326, 6.392], [4.143, 5.668, 9.733], [5.875, 2.51, 12.605], [5.128, 9.908, 10.383], [4.431, 0.766, 10.947], [2.228, 7.192, 6.181], [1.206, 8.961, 13.579], [4.264, 2.882, 6.342], [7.805, 0.562, 6.396], [8.265, 0.832, 7.941], [0.458, 1.44, 13.132], [5.768, 2.821, 10.0], [7.153, 5.018, 9.236], [6.435, 10.212, 6.392], [4.238, 3.925, 7.6], [2.172, 6.375, 11.927], [4.31, 6.599, 7.48], [1.634, 6.47, 10.368], [3.308, 7.849, 7.19], [2.786, 3.567, 12.966], [1.185, 7.648, 9.289], [10.086, 0.969, 9.948], [7.058, 3.302, 6.08], [9.227, 8.314, 10.576], [3.806, 6.527, 12.036], [5.545, 3.432, 5.463], [0.199, 7.421, 7.976], [7.647, 4.974, 11.852], [4.085, 4.366, 17.441], [4.423, 3.894, 20.788], [4.15, 3.926, 23.016], [0.268, 3.929, 24.491], [5.916, 9.173, 20.312], [3.371, 7.454, 18.978], [5.565, 5.681, 22.534], [3.036, 5.676, 22.728], [2.71, 0.424, 24.539], [10.121, 7.381, 20.788], [6.813, 2.175, 24.117], [0.394, 5.543, 20.408], [8.287, 5.676, 22.729], [6.814, 9.174, 24.117], [7.069, 9.52, 18.427], [7.187, 2.413, 18.832], [7.577, 9.743, 14.344], [7.959, 7.424, 24.54], [5.519, 3.929, 24.489], [5.562, 2.179, 22.531], [3.1, 3.903, 19.246], [1.565, 9.173, 24.118], [7.251, 5.072, 18.586], [9.521, 3.977, 20.864], [1.564, 5.675, 24.119], [4.151, 7.426, 23.018], [2.98, 0.415, 17.135], [9.852, 9.705, 18.717], [1.564, 2.175, 24.117], [0.268, 0.428, 24.49], [4.461, 7.432, 20.893], [9.401, 3.926, 23.017], [9.4, 7.427, 23.017], [0.268, 7.43, 24.493], [0.314, 2.18, 22.533], [4.487, 9.246, 18.885], [6.948, 0.455, 20.518], [3.484, 9.29, 16.151], [6.06, 5.88, 20.516], [3.037, 9.175, 22.729], [9.877, 4.95, 18.641], [7.19, 9.305, 16.415], [7.96, 0.424, 24.539], [6.459, 7.612, 13.312], [8.423, 0.5, 19.036], [1.599, 0.442, 20.665], [2.709, 7.422, 24.541], [3.036, 2.177, 22.728], [9.567, 0.489, 20.887], [8.286, 9.176, 22.729], [3.09, 0.374, 19.236], [2.71, 3.925, 24.542], [1.592, 3.899, 20.748], [9.4, 0.426, 23.015], [4.41, 0.474, 20.87], [5.725, 2.133, 20.402], [4.485, 2.071, 18.818], [4.149, 0.426, 23.016], [5.518, 0.43, 24.489], [0.315, 5.68, 22.534], [8.286, 2.177, 22.727], [5.518, 7.429, 24.492], [0.318, 9.29, 20.36], [0.314, 9.179, 22.533], [2.103, 5.864, 19.331], [3.82, 3.751, 14.21], [6.815, 5.675, 24.118], [5.565, 9.179, 22.534], [7.056, 7.521, 20.489], [9.547, 2.339, 19.0], [7.96, 3.925, 24.541], [0.532, 2.162, 20.432], [1.494, 3.861, 17.154], [0.015, 8.424, 14.574], [2.014, 8.874, 19.395], [6.008, 6.747, 16.624], [1.892, 4.923, 12.622], [8.715, 6.172, 14.296], [8.205, 3.732, 19.404], [7.207, 8.957, 12.855], [3.165, 7.602, 17.036], [4.9, 5.996, 18.918], [8.782, 1.848, 15.579], [7.051, 3.905, 20.756], [9.594, 7.091, 15.278], [9.361, 3.343, 16.341], [5.827, 5.304, 17.336], [2.026, 2.197, 19.007], [4.208, 2.55, 16.195], [6.448, 4.438, 13.607], [8.544, 7.799, 16.404], [8.272, 0.599, 16.74], [0.006, 4.477, 17.058], [5.354, 9.738, 15.908], [7.499, 2.319, 14.743], [6.159, 4.137, 16.122], [0.174, 5.914, 16.116], [10.074, 1.376, 14.527]]}, "structure_after_r2SCAN": {"cell_angstrom": [10.5, 10.5, 30.0], "elements": "O Si Si O O Si Si O O Si O O Si O O O O O Si O O O O O O O O O Si O O Si O O O Si Si O O O Si O O O Si O O Si O O Si Si Si O Si O O O O Si O O Si Si Si O Si Si O O O O O O Hf O Hf Hf O O O O Hf Hf O Hf O O O O O O Hf Hf O O Hf Hf O O Hf O O Hf Hf O O O O Hf Hf O O Hf O O Hf O O O O O Hf O O Hf O Hf O Hf O O O O Hf O O O Hf O O O O Hf O O O O O O V V O O V O V O V O La La O O V O O O O O", "tags": "01110100000101101000111101010101000000001111011110100011100101011101100111221122212122111222121122112212222111121121112212121211122222121122112111111111111111111111111111", "positions_angstrom": [[0.079, 10.281, 7.81], [9.911, 2.511, 10.438], [7.43, 5.875, 10.643], [0.649, 3.465, 9.918], [1.404, 2.57, 7.606], [7.048, 3.42, 9.223], [5.028, 10.358, 7.174], [2.867, 2.865, 5.496], [10.083, 4.404, 7.83], [9.795, 4.608, 6.218], [2.537, 8.238, 8.579], [8.456, 2.965, 9.924], [1.362, 2.436, 5.985], [10.116, 2.38, 12.055], [2.54, 9.4, 14.25], [9.0, 10.304, 5.651], [8.75, 6.792, 10.358], [5.268, 10.115, 8.754], [1.043, 3.939, 8.406], [8.203, 4.44, 5.867], [8.527, 9.293, 9.441], [6.168, 6.883, 10.902], [0.788, 10.484, 12.699], [0.284, 8.614, 10.259], [4.459, 1.349, 6.871], [1.352, 7.695, 12.643], [0.972, 0.906, 5.594], [4.282, 8.545, 10.528], [0.024, 10.211, 6.173], [3.51, 3.277, 11.383], [4.045, 9.175, 6.642], [4.843, 2.29, 11.259], [6.815, 3.069, 7.65], [0.403, 8.743, 5.652], [2.076, 5.134, 8.011], [9.358, 0.05, 8.862], [3.682, 5.298, 8.233], [0.218, 3.483, 5.458], [10.279, 6.094, 5.769], [7.656, 1.917, 5.532], [4.579, 6.952, 10.726], [6.386, 9.985, 11.289], [8.796, 8.797, 12.045], [1.927, 2.373, 13.327], [0.621, 7.326, 6.392], [4.124, 5.712, 9.739], [5.595, 2.422, 12.659], [5.039, 9.977, 10.347], [4.253, 0.799, 10.877], [2.228, 7.192, 6.181], [1.175, 9.082, 13.465], [4.264, 2.882, 6.342], [7.805, 0.562, 6.396], [8.265, 0.832, 7.941], [0.542, 1.541, 13.072], [5.796, 2.773, 10.021], [7.077, 5.039, 9.296], [6.435, 10.212, 6.392], [4.238, 3.925, 7.6], [2.052, 6.44, 11.892], [4.31, 6.599, 7.48], [1.577, 6.497, 10.33], [3.308, 7.849, 7.19], [2.755, 3.704, 12.759], [1.167, 7.683, 9.266], [10.035, 0.969, 9.982], [7.058, 3.302, 6.08], [9.2, 8.325, 10.552], [3.68, 6.586, 12.04], [5.545, 3.432, 5.463], [0.199, 7.421, 7.976], [7.53, 4.919, 11.906], [3.763, 4.409, 17.012], [4.3, 4.03, 20.469], [4.043, 4.085, 22.667], [0.161, 4.088, 24.142], [5.818, 9.351, 19.908], [3.285, 7.533, 18.644], [5.458, 5.84, 22.184], [2.929, 5.834, 22.379], [2.603, 0.583, 24.19], [9.995, 7.543, 20.459], [6.706, 2.334, 23.768], [0.278, 5.713, 20.083], [8.18, 5.835, 22.38], [6.707, 9.333, 23.768], [6.938, 9.824, 18.048], [7.053, 2.524, 18.591], [7.699, 10.376, 14.061], [7.852, 7.583, 24.191], [5.412, 4.088, 24.14], [5.456, 2.338, 22.182], [2.962, 4.034, 18.939], [1.458, 9.332, 23.769], [7.147, 5.051, 18.104], [9.411, 4.134, 20.536], [1.457, 5.834, 23.77], [4.044, 7.585, 22.669], [2.772, 0.435, 16.825], [9.732, 9.876, 18.362], [1.457, 2.334, 23.768], [0.162, 0.587, 24.141], [4.367, 7.546, 20.505], [9.295, 4.085, 22.668], [9.294, 7.586, 22.668], [0.161, 7.589, 24.144], [0.207, 2.338, 22.184], [4.368, 9.376, 18.484], [6.841, 0.594, 20.242], [3.515, 9.343, 15.926], [5.917, 6.03, 20.149], [2.93, 9.334, 22.38], [9.717, 5.178, 18.377], [7.161, 9.814, 15.999], [7.853, 0.583, 24.19], [6.421, 8.176, 13.408], [8.318, 0.701, 18.741], [1.477, 0.587, 20.302], [2.602, 7.581, 24.192], [2.929, 2.336, 22.378], [9.467, 0.661, 20.542], [8.179, 9.335, 22.38], [2.956, 0.504, 18.904], [2.603, 4.084, 24.193], [1.472, 4.038, 20.402], [9.293, 0.585, 22.666], [4.302, 0.588, 20.518], [5.594, 2.268, 20.076], [4.319, 2.211, 18.515], [4.043, 0.585, 22.667], [5.411, 0.589, 24.14], [0.208, 5.839, 22.185], [8.18, 2.336, 22.378], [5.411, 7.588, 24.143], [0.205, 9.427, 19.987], [0.208, 9.338, 22.184], [1.981, 6.003, 19.007], [3.764, 3.992, 13.989], [6.708, 5.834, 23.769], [5.458, 9.338, 22.185], [6.921, 7.669, 20.032], [9.431, 2.541, 18.637], [7.853, 4.084, 24.192], [0.401, 2.32, 20.07], [1.263, 4.069, 16.796], [-0.033, 8.764, 14.523], [1.909, 8.958, 19.063], [5.694, 6.006, 15.726], [1.738, 4.963, 12.505], [8.871, 6.491, 13.933], [8.061, 3.898, 19.068], [7.244, 9.369, 12.725], [3.21, 7.608, 16.707], [4.785, 5.954, 18.518], [8.872, 2.184, 15.289], [6.928, 4.113, 20.432], [9.452, 7.432, 15.076], [9.146, 3.805, 15.98], [5.514, 4.94, 16.918], [1.873, 2.342, 18.618], [3.683, 2.484, 15.81], [6.257, 4.401, 13.623], [8.118, 8.06, 15.971], [8.215, 1.047, 16.482], [-0.165, 4.818, 16.773], [5.286, 10.088, 15.586], [7.848, 2.545, 14.132], [5.897, 3.48, 16.084], [0.039, 6.366, 16.038], [10.343, 1.589, 14.575]]}, "run_times": ["melt and quench of 2 cells with the learned potential PET-MAD, 64 runs (170 atoms): 3,049 to 9,246 s each on 4 vCPUs (AMD EPYC).", "r²SCAN relaxation, 128 runs (170 atoms): 120 to 1,245 s each on 16 vCPUs (AMD EPYC, Intel Xeon).", "HSE06 single point, 4 runs (170 atoms): 857 to 1,393 s each on 16 vCPUs (AMD EPYC, Intel Xeon)."]}